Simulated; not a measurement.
{"formula": "InAl3N4", "space_group": "Cm", "property": "self-trapping of a carrier as a small polaron", "of": {"carrier": "hole"}, "method": {"name": "r²SCAN supercell at one k-point, searched from several distortions in PBEsol, with the carrier's self-interaction avoided by taking its energy from an orbital of the distorted, neutral cell and its forces from a run with a twentieth of it, and corrected for the cell's size", "program": "VASP 6.6.1, with our DFT code for the permittivities, and pydefect 0.10.1 for the correction", "known_error": "In 34 cases in oxides and halides, of which only three were free holes, it agreed with measurement on whether a carrier traps itself."}, "notes": ["The supercell has 72 atoms, and its images lie 9.6 Å apart. In that cell, at one mean-value k-point, away from Γ, VASP relaxed three starting distortions with PBEsol, in which none bound the hole, and then the likeliest of them with r²SCAN. In r²SCAN, at that k-point, the undistorted cell's highest filled orbital is 83% on N and 17% on In, counting only what lies within spheres about the atoms.", "A starting distortion around a single atom was calculated for N, and for no other element. A lower state may have been missed, since the starting structures covered three of the four sites of N.", "Only a few of the crystal's bonds and sites were distorted, so a trap elsewhere isn't ruled out.", "The remaining notes are on the crystal's structure and ground state.", "The gap in r²SCAN is typically 20 to 30% too narrow, by our tests."], "structure": {"cell": {"a": 11.774, "b": 3.202, "c": 5.575, "beta": 117.84}, "sites": [["In", "2a", 0, 0, 0], ["Al", "2a", 0.2443, 0, 0.5813], ["Al", "2a", 0.4968, 0, 0.5036], ["Al", "2a", 0.7546, 0, 0.0932], ["N", "2a", 0.2037, 0, 0.2049], ["N", "2a", 0.4232, 0, 0.734], ["N", "2a", 0.6861, 0, 0.6944], ["N", "2a", 0.9375, 0, 0.2983]], "relaxed_in": "r²SCAN", "starting_structure": "an ordered model of a disordered alloy, made by putting other elements into a structure from the Materials Project or the Crystallography Open Database and relaxing it with the learned potential PET-OMat"}, "values": {"trapping_energy_eV": 0.0}, "ground_state": {"method": "r²SCAN", "program": "our DFT code", "energy_above_hull_meV_per_atom": 85, "magnetic_order": "none"}, "repeats": [{"of": "the study of self-trapping", "report": ["Our DFT code checked the hole's lowest localised state with r²SCAN, on VASP's structures and with its own PAW files. It didn't repeat the search or the permittivities. Its orbitals weren't examined, so only VASP's show that the hole is localised, and on which atoms. With VASP's values in brackets, the hole costs 0.75 eV more than a free one (0.77). Its hopping barrier is 0.00 eV (0.00), since a free hole needn't hop.", "Our DFT code only recomputed the energies on VASP's structures."], "run_times": {"this_calculation": ["Our DFT code, r²SCAN single point, 2 runs (72 atoms, 1 k-point): 12 to 13 s each on 4 vCPUs (AMD EPYC).", "Our DFT code, r²SCAN single point with band energies (8 atoms, 225 k-points, bands at 19 k-points): 9 s on 4 vCPUs (AMD EPYC).", "pydefect, finite-size charge corrections: 2 s on 4 vCPUs (Intel Xeon).", "Together these used 2.4 vCPU-minutes."]}}], "notes_on_the_results": {"notes": ["No self-trapped hole was found. Held on a single N (one with 4 Al neighbours), it costs 0.77 eV more than a free hole at the valence-band top, and is on the verge of spreading out. So the trapping energy is given as 0. A large polaron, wider than the cell, isn't ruled out."]}, "run_times": {"this_property": ["Our DFT code, r²SCAN single point (8 atoms, 96 k-points): 5 s on 4 vCPUs (AMD EPYC).", "Our DFT code, r²SCAN DFPT Γ-point phonons, permittivity and Born charges with their ground state (8 atoms, 160 k-points, further k-points of its own for the field's response): 17 s on 16 vCPUs (AMD EPYC).", "pydefect, finite-size charge corrections, 3 runs: 2 to 3 s each on 4 vCPUs (Intel Xeon), summing to 8 s."]}}